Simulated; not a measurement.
{"formula": "Am2Ge", "space_group": "P-62m", "property": "electric field gradients and quadrupole couplings", "method": {"name": "r²SCAN", "program": "dft", "known_error": "In our tests on 74 crystals, none a known magnet or with a U, 83 quadrupole couplings lay typically 10% from the measured ones, but small ones can be far off, and in four salts with nearly degenerate d orbitals Fe's Mössbauer splittings were mostly 1.6 to 3 times too large."}, "notes": ["The gradients are for atoms at rest. Vzz is the tensor's principal value of largest size. A coupling is the size of eQVzz/h, for the isotope's tabulated quadrupole moment Q (Stone, IAEA, INDC(NDS)-0833, 2021). A site's number counts its element's sites in the structure's order.", "Spin–orbit coupling is left out, which can move the gradients at and beside Am. In our tests it moved some heavy elements' by next to nothing, and Bi's in Bi₂Se₃ by over half.", "The gradients are those of the magnetic state, whose order, uneven filling of the orbitals or slight distortion can give a site a gradient or an asymmetry that the structure's symmetry forbids. Where it makes a site's atoms differ, the largest is given. An NQR line leaves out the hyperfine field of that order, which would split it.", "The remaining notes are on the crystal's structure and ground state.", "Nearly all the compounds of Am from which the hull is built are copies of like elements' compounds, so a missing competing phase is likelier than usual.", "A partly filled 5f shell has several states in r²SCAN, and a calculation can end in one that is up to 0.1 eV per atom above the lowest, with another gap and another ranking of the magnetic orders. In our tests, r²SCAN's volumes for metals with moments on americium ran from 4 to 15% too large. In our tests against measurement, r²SCAN bound trivalent americium too weakly, by about 0.8 eV for each Am atom, and tetravalent by 0.4. So it can make americium divalent where it really isn't.", "The ground state's moments on americium are the spins alone, without the orbital moments that spin–orbit coupling brings. In trivalent americium, the usual kind, the orbital moment cancels the spin, so americium may really have no moment.", "DFT can miss strong correlation in the 5f bands of americium, so the real states at the Fermi level may be quite different.", "r²SCAN can give a metal moments that are too large, or that the real one lacks, and can choose the wrong order."], "caution": "The crystal's structure or ground state is in some doubt; see the notes after the results.", "values": {"sites": {"Am1": {"Vzz_1e21_V_per_m2": null}, "Am2": {"Vzz_1e21_V_per_m2": null}, "Ge1": {"Vzz_1e21_V_per_m2": -6.72, "asymmetry": 0.0, "Vzz_axis": "along c", "isotope": "73Ge", "quadrupole_coupling_size_MHz": 31.8, "highest_NQR_line_MHz": 5.31}, "Ge2": {"Vzz_1e21_V_per_m2": 3.66, "asymmetry": 0.0, "Vzz_axis": "along c", "isotope": "73Ge", "quadrupole_coupling_size_MHz": 17.3, "highest_NQR_line_MHz": 2.89}}}, "structure": {"cell": {"a": 7.93, "c": 4.508}, "sites": [["Am", "3f", 0.4083, 0, 0], ["Am", "3g", 0.7398, 0, 0.5], ["Ge", "1a", 0, 0, 0], ["Ge", "2d", "1/3", "2/3", 0.5]], "relaxed_in": "r²SCAN", "starting_structure": "a guess, made by putting other elements into another crystal's structure, with its cell estimated from like compounds, by learned potentials and a fit to DFT's volumes"}, "ground_state": {"method": "r²SCAN", "program": "dft", "energy_above_hull_meV_per_atom": 12, "magnetic_order": "ferromagnetic"}, "notes_on_the_results": {"notes": ["In 10²¹ V/m², Vzz comes out as +29.9 (asymmetry 0.36) at Am1 and −12.0 (asymmetry 0.45) at Am2. That isn't given as a value, since the f shell may be partly filled, and this calculation can't be relied on for which of its orbitals are filled.", "By Löwdin's projections, Ge1's p orbital along the axis of Vzz holds 0.99 electrons, and the two across it 0.93 each on average; Ge2's p orbital along the axis of Vzz holds 0.95 electrons, and the two across it 0.97 each on average. These counts move charge from anions to cations, so they compare only between sites with like neighbours, and to about 0.03 electron. In our tests an imbalance of under 0.2 electron followed the gradient poorly.", "The remaining notes are on the crystal's structure and ground state.", "The crystal lies 12 meV per atom above another structure of this formula, one built by analogy with a form of Eu₂Ge, in space group Pnma.", "Spin–orbit coupling takes the ground state's density of states at the Fermi level from 0.81 to 1.06 per eV per atom. So large a change may come from a sharp peak, and is then unreliable."]}, "run_times": {"this_property": ["r²SCAN single point with electric field gradients, 2 runs (9 atoms, spin-polarised): 87 s (896 k-points) and 4.1 min (2,178 k-points) on 16 vCPUs (Intel Xeon).", "r²SCAN single point (9 atoms, 539 k-points, spin-polarised): 3.8 min on 16 vCPUs (Intel Xeon).", "Together these used 2.5 vCPU-hours."]}}